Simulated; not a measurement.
{"formula": "C15H19N", "space_group": "P-1", "property": "effective masses", "method": {"name": "r²SCAN+rVV10 without spin–orbit coupling or phonons, as the bare bands' conductivity masses, averaged over each edge's carriers at 300 K", "program": "The DFT code and BoltzTraP2 26.3.1"}, "notes": ["A carrier's mass is the harmonic mean over directions.", "The distance to the next band is the least at one k-point, among the states within 0.1 eV of the edge.", "Values are capped at 50 mₑ. A heavier mass is only rough, and the interpolation's noise can make it far too light.", "Coordinates of k are in the reciprocal axes of the conventional cell.", "The remaining notes are on the crystal's structure and ground state.", "In a crystal of molecules, the gap in r²SCAN+rVV10 was typically 35 to 45% narrower than by G₀W₀ in our tests."], "structure": {"cell": {"a": 5.693, "b": 10.206, "c": 10.755, "alpha": 68.99, "beta": 87.6, "gamma": 79.82}, "sites": [["C", "2i", 0.0226, 0.1416, 0.3414], ["C", "2i", 0.0271, 0.8124, 0.9298], ["C", "2i", 0.0582, 0.7873, 0.0753], ["C", "2i", 0.1638, 0.2273, 0.1167], ["C", "2i", 0.1675, 0.8995, 0.7042], ["C", "2i", 0.1883, 0.2044, 0.2516], ["C", "2i", 0.1924, 0.8763, 0.8387], ["C", "2i", 0.2726, 0.4231, 0.6125], ["C", "2i", 0.2923, 0.3179, 0.543], ["C", "2i", 0.3382, 0.5641, 0.1287], ["C", "2i", 0.3429, 0.6961, 0.263], ["C", "2i", 0.3817, 0.8292, 0.2853], ["C", "2i", 0.4303, 0.5036, 0.7882], ["C", "2i", 0.4369, 0.4171, 0.6997], ["C", "2i", 0.4686, 0.7844, 0.4296], ["H", "2i", 0.0405, 0.1248, 0.4462], ["H", "2i", 0.0341, 0.8898, 0.0897], ["H", "2i", 0.0811, 0.2703, 0.8671], ["H", "2i", 0.1117, 0.5034, 0.5937], ["H", "2i", 0.1448, 0.2573, 0.5752], ["H", "2i", 0.1901, 0.5091, 0.1785], ["H", "2i", 0.1934, 0.6544, 0.326], ["H", "2i", 0.2184, 0.9086, 0.2662], ["H", "2i", 0.2635, 0.3742, 0.4353], ["H", "2i", 0.295, 0.2753, 0.0468], ["H", "2i", 0.2976, 0.9492, 0.6349], ["H", "2i", 0.2733, 0.4923, 0.8512], ["H", "2i", 0.3376, 0.2359, 0.2863], ["H", "2i", 0.3422, 0.9062, 0.8749], ["H", "2i", 0.3476, 0.562, 0.0279], ["H", "2i", 0.3346, 0.7316, 0.4955], ["H", "2i", 0.4196, 0.6176, 0.733], ["H", "2i", 0.4826, 0.8781, 0.4539], ["H", "2i", 0.4834, 0.1235, 0.7839], ["N", "2i", 0.2963, 0.7111, 0.1252]], "relaxed_in": "r²SCAN+rVV10", "starting_structure": "a measured one from the Crystallography Open Database"}, "values": {"electron_mass_mₑ": 8.2, "electron_masses_by_direction_mₑ": {"at 2° from a": 3.9, "at 16° from the normal to the ac plane": 13, "at 17° from c": 33}, "electron_density_of_states_mass_mₑ": 8.5, "effective_density_of_conduction_states_at_300_K_per_cm3": 6.2e+20, "conduction_bottom_at": "zone-boundary point k = (0, 0.5, 0)", "distance_to_the_next_conduction_band_eV": 0.0, "hole_mass_mₑ": 6.3, "hole_masses_by_direction_mₑ": {"at 3° from a": 2.3, "at 9° from [011]": 39, "at 14° from [01−1]": "over 50"}, "hole_density_of_states_mass_mₑ": 8.6, "effective_density_of_valence_states_at_300_K_per_cm3": 6.3e+20, "valence_top_at": "zone-boundary point k = (0.5, 0.5, 0)", "distance_to_the_next_valence_band_eV": 0.0}, "ground_state": {"method": "r²SCAN+rVV10", "program": "dft", "energy_above_hull_meV_per_atom": 134, "magnetic_order": "none"}, "notes_on_the_results": {"notes": ["Holes, whose edge lies at the zone-boundary point k = (0.5, 0.5, 0): 2.28 mₑ at 3° from a, 38.6 at 9° from [011] and 78 at 14° from [01−1], with a harmonic mean of 6.28. Their density-of-states mass, with all bands and valleys, is 8.61 mₑ. At the edge's own wavevector, the next band lies 0.03 eV lower. Among the states within 0.1 eV of the edge, that vertical distance falls to zero."], "on_the_method": {"known_error": "We have no test on crystals of molecules or on bands as narrow as its electrons' and holes', whose masses depend strongly on the functional, and whose real carriers often hop as small polarons."}}, "run_times": {"this_property": ["r²SCAN+rVV10 single point with band energies, 6 runs (70 atoms, 24 k-points): from 11 s (bands at 21 k-points) to 44 s (bands at 320 k-points) on 16 vCPUs, summing to 2.5 min.", "BoltzTraP2, band interpolation and Boltzmann transport (70 atoms, 6 bands, 323 irreducible k-points): 3 s on 4 vCPUs (AMD EPYC).", "Together these used 40 vCPU-minutes."]}}